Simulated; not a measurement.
{"formula": "Rb2Se2", "space_group": "P-62m", "property": "point defect", "of": {"defect": "S on Se's site", "site": ["Se", "2e", 0, 0, 0.3045]}, "method": {"name": "r²SCAN+rVV10 supercell at one k-point, searched from several starting structures in PBEsol, corrected for its size, and set against HSE06's band edges", "program": "VASP 6.6.1, with our DFT code for the band edges and the permittivity, and pydefect 0.10.1 for the correction"}, "notes": ["Charges from +2 to −2 were calculated, in a supercell of 48 atoms whose images lie 11.1 Å apart. There, at one mean-value k-point, away from Γ, VASP relaxed 16 defect structures with PBEsol, and then, with r²SCAN+rVV10, the best at each charge that the defect held. A relaxation stops, often at its first step in the second functional, once it is predicted to gain under 4 meV more in the first or 8 meV in the second, and that gain is counted. One that runs out of steps may have up to 50 meV left. The size correction (after Kumagai and Oba) uses a static permittivity of 4.7 to 6.8 by axis. Of two sites it is on the one that is lowest at a charge of 0, by 0.02 eV in PBEsol. Its other charges were started only there, and on another site its levels may differ.", "The remaining notes are on the crystal's structure and ground state.", "A real form can lie above another if it is made at high pressure or temperature. DFT can also misrank two forms, as r²SCAN puts rutile above anatase, and hcp Co above bcc.", "The gap in r²SCAN+rVV10 is typically 20 to 30% too narrow, by our tests."], "caution": "Some of these results are doubtful; see the notes after them.", "values": {"host_band_gap_eV": 1.87, "stable_charges": [0, -2], "transition_levels": [{"charges": "0/-2", "above_valence_band_eV": 1.84, "below_conduction_band_eV": 0.04}], "formation_energy_with_fermi_level_at_valence_band_top_eV": {"0": 0.08, "-2": 3.75}, "formation_energy_with_fermi_level_in_mid_gap_eV": 0.08, "growth_for_these_energies": {"favours_the_defect": "most", "chemical_potentials_from_elements_at_0_K_eV": {"S": -0.43, "Se": -0.42}, "in_equilibrium_with": ["solid Rb₃Se₂S from OQMD"]}}, "structure": {"cell": {"a": 9.272, "c": 6.145}, "sites": [["Rb", "3f", 0.3134, 0, 0], ["Rb", "3g", 0.6479, 0, 0.5], ["Se", "2e", 0, 0, 0.3045], ["Se", "4h", "1/3", "2/3", 0.1969]], "relaxed_in": "r²SCAN+rVV10", "starting_structure": "a calculated one from the Materials Project"}, "ground_state": {"method": "r²SCAN+rVV10", "program": "our DFT code", "energy_above_hull_meV_per_atom": 14, "magnetic_order": "none"}, "notes_on_the_results": {"notes": ["Aligned by the mean electrostatic potential, HSE06's valence-band top lies 0.35 eV below r²SCAN+rVV10's, and its conduction-band bottom 0.36 eV above r²SCAN+rVV10's, whose gap is 1.17 eV with the supercell's settings. Unless it is said below, a deep level stays put while those edges move, so its depth changes by that edge's shift.", "The level (0/−2) takes more than one electron at once (negative U), and there the charge −1 lies 0.61 eV higher.", "At a charge of 0, it has 1 Se at 2.27 Å, where Se had 1 Se at 2.40 Å. At a charge of −2, it has 1 Se at 2.70 Å and 3 Rb at 3.22 Å, where Se had 1 Se at 2.40 Å (of which 1 Se is now 3.73 Å away), and lies 0.7 Å off the site. At a charge of +1 the defect has the localised hole. 46% of its orbital is on one Se, with 41% on one S nearby. The Se's bond to S, of 2.27 Å, shortens by 0.11 Å. Farther out, one Rb at 3.44 Å moves most, by 0.23 Å outwards.", "The following capture's numbers are only for information, and aren't settled, since the energy of one of its two charges isn't. At a charge of +1 the defect can capture an electron from the conduction-band bottom, which frees 1.59 eV. The atoms then move, by 4.1 amu^½ Å in mass-weighted distance, and give 0.50 eV to phonons, so the emission peaks at 1.09 eV. Of that relaxation, 0.19 eV is the correction for the cell's size, mostly for the ions' polarisation beyond it. The motion and its forces are only those within the cell. By the forces that set off that motion, the phonons' mean energy is 33 meV, and so the Huang–Rhys factor is 15. That makes the band 0.30 eV wide at half its height in the cold, and 0.40 eV at 300 K. The two states' parabolas cross 0.59 eV up, which is the classical barrier to capture without light. Any error in HSE06's gap passes into these energies.", "That near the conduction-band bottom, and at so high a charge, (0/−2) may not lie in the gap at all, given the error of the correction for the cell's size.", "A hole traps itself beside it by 0.29 eV, and in the perfect crystal by 0.23 eV, so the defect hardly binds it, and the energy and levels at a charge of +1 aren't counted.", "These numbers aren't settled, and are only for information. With the Fermi level at the valence-band top, the formation energy came out at −0.21 eV at a charge of +1 and 2.52 eV at −1. A localised carrier's energy is from an orbital of the distorted cell without it, and moves with its band edge from r²SCAN to HSE06. Counted from the valence-band top, the runs put the level (+1/0) at 0.29 eV.", "The level (0/−2) lies inside r²SCAN's own conduction band, and would leave the gap if it moved with that edge to HSE06's. An electron that might trap itself beside it wasn't sought. Only the nearest neighbours are listed, so longer bonds may be left out.", "The remaining notes are on the crystal's structure and ground state.", "The crystal lies 14 meV per atom above another structure of this formula, one built by analogy with a form of RbTe, in space group Pbam."], "on_the_method": {"known_error": "This sort of defect wasn't checked systematically, but donors' levels deeper than 0.1 eV were 0.4 eV from measured ones on average, and anion vacancies' 0.6 eV; formation energies were 0.5 eV off for Schottky and Frenkel pairs, nearly all in halides, and a like calculation of neutral oxygen vacancies was 0.8 eV off."}}, "run_times": {"this_property": ["Our DFT code, r²SCAN single point, 2 runs (12 atoms): 17 s (36 k-points) and 27 s (96 k-points) on 4 vCPUs (AMD EPYC).", "Our DFT code, r²SCAN single point with band energies (12 atoms, 36 k-points, bands at 44 k-points): 20 s on 16 vCPUs (AMD EPYC).", "Our DFT code, r²SCAN single point with band energies, 2 runs (12 atoms, 36 k-points): 22 s (bands at 6 k-points) and 25 s (bands at 12 k-points) on 4 vCPUs (AMD EPYC).", "Our DFT code, HSE06 single point with band energies (12 atoms, 45 k-points, bands at 1 k-point): 81 s on 16 vCPUs (AMD EPYC).", "Our DFT code, r²SCAN single point with band energies (12 atoms, 80 k-points, bands at 4 k-points): 17 s on 4 vCPUs (AMD EPYC).", "Our DFT code, r²SCAN DFPT Γ-point phonons, permittivity and Born charges with their ground state (12 atoms, 45 k-points, further k-points of its own for the field's response): 79 s on 16 vCPUs (AMD EPYC).", "pydefect, finite-size charge corrections, 28 runs: 2 to 4 s each on 4 vCPUs, summing to 86 s.", "Its runs, timed or not, include those on the perfect crystal, and any on an element, but not those behind its hull of competing phases."]}}